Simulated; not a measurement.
{"formula": "MnIn4SnS8", "space_group": "R3m", "property": "lattice thermal conductivity", "of": {"temperature_K": 600}, "method": {"name": "the phonons' Boltzmann equation with three-phonon, four-phonon and isotope scattering but none by electrons or spins, and wave-like tunnelling between branches, on forces from r²SCAN", "program": "The DFT code, phono3py 4.13 and FourPhonon 1.3, with our own scripts for the force constants", "known_error": "In our test on six metals, against the lattice's part in published calculations that have the electrons' scattering, three came within 15% and three were about 2 to 4 times too high, and four carbides and nitrides that we checked for their high values were 4 to 9 times too high."}, "notes": ["The crystal is taken as perfectly ordered, and any mixing of its elements on one kind of site, as in a solid solution, would usually lower the conductivity, and greatly if their masses differ widely.", "The conductivity is a mean over directions, for the perfect lattice as it is at 0 K, whether or not that survives to this temperature.", "The force constants were fitted to the forces in 100 randomly displaced supercells, without the long-range forces of Born charges, which need a gap.", "The forces are those of the ferromagnetic state that was calculated, at 0 K. Heat that the spins carry is left out, and so is their scattering of phonons. That scattering would lower the lattice's part, above all where the spins are disordered.", "In r²SCAN the crystal has no gap, or one of under 0.1 eV. Heat that electrons carry, which is most of a good metal's, is left out, and so is their scattering of phonons. In our test, InAs, InSb and black phosphorus, whose calculated gaps are under 0.1 eV, came within 13% of their measured conductivities. Cu, TiC and θ-TaN came within 15% of the lattice's part in published calculations that have that scattering, but W was 4 times as high. Al was about 2 to 3.5 times as high as published even without it. TiN, HfN, TaC and NbC, which were checked for their high values, were 4 to 9 times as high as published lattice parts.", "The strongest bonds set the cubic forces' share, which says little of a loosely held atom.", "The carriers' medians are weighted by the heat that each mode carries, and that of the free path needn't be the product of the other two. These medians follow whichever modes still carry the heat, so more scattering can raise them.", "Branches are counted from the lowest at each wavevector.", "The phonons' mesh has 729 wavevectors, and a listed mode's share of the heat is that of all its equivalent wavevectors together. The modes nearest Γ also stand for the longer waves that the mesh misses, so their shares, and those of the lowest frequencies, depend on the mesh.", "Tunnelling between branches is in the conductivity, and is left out of the shares of the heat and of the medians.", "An element's sites are numbered in the order in which the structure lists them.", "The heat capacity and the diffusivity too are the vibrations' alone.", "The supercells' electrons are smeared by 0.2 eV, which weakens any anomaly that comes from the Fermi surface.", "Wavevectors q are in the reciprocal axes of the conventional cell.", "The values leave out spin–orbit coupling.", "The remaining notes are on the crystal's structure and ground state.", "Without a U, r²SCAN can turn an insulating sulfide or selenide with moments into a metal, as r²SCAN did GaV₄S₈ in our tests, though most such metals had no gap in HSE06 either.", "r²SCAN can give a metal moments that are too large, or that the real one lacks, and can choose the wrong order."], "caution": "Some of these results are doubtful; see the notes after them.", "values": {"conductivity_W_per_m_K": 1.2, "conductivity_by_axis_W_per_m_K": {"a": 1.2, "b": 1.2, "c": 1.0}, "isotopically_pure_conductivity_W_per_m_K": 1.2, "conductivity_in_100_nm_grains_W_per_m_K": 0.91, "conductivity_by_axis_within_one_100_nm_grain_W_per_m_K": {"a": 0.98, "b": 0.98, "c": 0.76}, "frequency_below_which_heat_is_carried_in_100_nm_grains_cm-1": {"50%": 36, "90%": 112}, "percent_of_heat_by_the_lowest_three_branches_in_100_nm_grains": 75, "lattice_thermal_diffusivity_mm2_per_s": 0.66, "isochoric_heat_capacity_MJ_per_m3_K": 1.76, "heat_carriers": {"median_free_path_nm": 24, "median_speed_km_per_s": 2.2, "median_lifetime_ps": 9.8, "percent_of_heat_capacity_that_carries_half_the_heat": 0.35}, "frequency_below_which_heat_is_carried_cm-1": {"50%": 32, "90%": 98}, "percent_of_heat_by_frequency_cm-1": {"0 to 20": 21, "20 to 40": 45, "40 to 60": 16, "60 to 80": 5, "80 to 100": 4, "100 to 120": 4, "120 to 140": 2, "over 140": 4}, "percent_of_heat_by_branch": {"1": 20, "2": 34, "3": 28, "4": 0, "5": 1, "6": 3, "7 to 42": 15}, "modes_that_carry_the_most_heat": [{"branch": 3, "at": "q = (1/9, 0, 0)", "equivalent_wavevectors": 6, "frequency_cm-1": 26, "speed_km_per_s": 4.7, "lifetime_ps": 21, "percent_of_heat": 9.6}, {"branch": 3, "at": "q = (1/9, 0, 1/3)", "equivalent_wavevectors": 6, "frequency_cm-1": 35, "speed_km_per_s": 4.2, "lifetime_ps": 14, "percent_of_heat": 4.8}, {"branch": 2, "at": "q = (1/9, 0, 0)", "equivalent_wavevectors": 6, "frequency_cm-1": 14, "speed_km_per_s": 2.5, "lifetime_ps": 36, "percent_of_heat": 4.5}, {"branch": 2, "at": "q = (0, 1/9, 1/3)", "equivalent_wavevectors": 6, "frequency_cm-1": 20, "speed_km_per_s": 2.3, "lifetime_ps": 40, "percent_of_heat": 4.2}, {"branch": 3, "at": "q = (0, 0, 1/3)", "equivalent_wavevectors": 2, "frequency_cm-1": 25, "speed_km_per_s": 4.1, "lifetime_ps": 27, "percent_of_heat": 3.9}, {"branch": 2, "at": "q = (1/9, 0, 1/3)", "equivalent_wavevectors": 6, "frequency_cm-1": 19, "speed_km_per_s": 2.4, "lifetime_ps": 31, "percent_of_heat": 3.3}, {"branch": 1, "at": "q = (1/9, 0, 0)", "equivalent_wavevectors": 6, "frequency_cm-1": 11, "speed_km_per_s": 2.1, "lifetime_ps": 34, "percent_of_heat": 3.0}, {"branch": 1, "at": "q = (0, 1/9, 1/3)", "equivalent_wavevectors": 6, "frequency_cm-1": 19, "speed_km_per_s": 2.2, "lifetime_ps": 31, "percent_of_heat": 2.9}], "heat_capacity_weighted_anharmonic_linewidth_percent_of_frequency": 7.3, "cubic_forces_at_classical_thermal_displacements_percent_of_harmonic": 28, "four_phonon_percent_of_heat_carrying_phonons_scattering": 13, "tunnelling_percent_of_conductivity": 24}, "structure": {"cell": {"a": 7.693, "c": 18.889}, "sites": [["Mn", "3a", 0, 0, 0], ["In", "3a", 0, 0, 0.3669], ["In", "9b", 0.1572, 0.8428, 0.8292], ["Sn", "3a", 0, 0, 0.5362], ["S", "3a", 0, 0, 0.2329], ["S", "3a", 0, 0, 0.7519], ["S", "9b", 0.1537, 0.8463, 0.0807], ["S", "9b", 0.1816, 0.8184, 0.5836]], "relaxed_in": "r²SCAN", "starting_structure": "a calculated one from the Alexandria database"}, "ground_state": {"method": "r²SCAN", "program": "dft", "energy_above_hull_meV_per_atom": 64, "magnetic_order": "ferromagnetic", "kind_of_order_is_decided_in_this_method": false}, "notes_on_the_results": {"notes": ["The conductivity would be 11% higher without four-phonon scattering, and unchanged in the relaxation-time approximation.", "Our own correction for the longest sound waves, which phono3py's mesh samples poorly, gives 13% of the conductivity.", "The grains' walls are taken to scatter every phonon. The conductivity in grains includes 0.28 W/(m K) of tunnelling, which was calculated again with the walls' scattering added to the modes' widths. The values by axis within one grain include tunnelling.", "Tunnelling isn't calculated again for the mean values without four-phonon scattering and with one isotope of each element, but is held at 0.28 W/(m K).", "By the fitted force constants, the lowest optical mode at Γ is 57 cm⁻¹, with 74% of its kinetic energy on In (74% on In2) and 16% on S; and the lowest mode of the waves that double the cell, at q = (0, 0, 3/2), is 37 cm⁻¹, moving the atoms mostly perpendicular to c, with 67% of its kinetic energy on In (59% on In2) and 24% on S. Under 40 cm⁻¹ the fit can be off by tens of cm⁻¹, and can hide a weak instability. A mode can be low because its atoms are heavy, so these shares needn't show which atom is held most loosely.", "At 600 K its phonons are strongly damped. Heat then also shifts their frequencies, which is left out, and can change the value by a third or more.", "A separate calculation of its harmonic spectrum, by frozen waves, found no imaginary mode at its own wavevectors.", "The remaining notes are on the crystal's structure and ground state.", "The crystal's relaxation moved far from the starting structure.", "The magnetic order is undecided, since the orders that were compared may have ended in different structures or states."]}, "run_times": {"this_property": ["Drawing of randomly displaced supercells: 1 s on 4 vCPUs (AMD EPYC).", "r²SCAN single point, 104 runs (spin-polarised): from 35 s (42 atoms, 24 k-points) to 3.3 min (70 atoms, 40 k-points) on 16 vCPUs (AMD EPYC), summing to 1.9 h.", "phono3py and FourPhonon, phonon Boltzmann transport with three-phonon scattering and randomly sampled four-phonon processes, after a fit of force constants to given forces (14 atoms, 729 three-phonon q-points): 5.2 min on 16 vCPUs (AMD EPYC).", "Together these used 33 vCPU-hours."]}}